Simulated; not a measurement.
{"formula": "Ra2NiPoO6", "space_group": "R-3m", "property": "orbital make-up of the electronic states", "method": {"name": "r²SCAN+U (U = 2.4 eV on Ni), with Löwdin's projections of the states", "program": "our DFT code", "known_error": "In our tests on eleven compounds of Cr to Ni, VASP's U, which acts on other orbitals than our DFT code's, gave the d states 1 to 9 points more of the valence edge, in one made the lowest empty state another band's, and moved the d states' centre up by up to 0.4 eV and the anion's p down by up to 0.6 in the five where those were compared, while another choice of orbitals often changes a share by 10 to 60% of itself."}, "notes": ["Our DFT code projects the states on free atoms' orbitals, made orthogonal by Löwdin's method, and our own script averages over energy, so counts and shares are approximate.", "A shell's centre is the mean energy of the middle 80% of its filled states, over all its element's atoms, and its marks are the means around their 10% and 90% points. Its count includes its share of the bonds, so a formally empty shell has one too.", "What a shell has below the lowest energy that is counted, as in the 2s bands of N, O and F, is left out, so its count can be short.", "Energies are from the valence-band top, and states are counted down to −12 eV. A shell may have gaps between its marks, so its centre is a mean and needn't be a level. Weight in a distant band can pull a mark far out, and the centre too.", "The U lowers the filled states of the shell that it acts on and raises the empty ones, so these figures depend on its size.", "The shares of the highest filled and the lowest empty state are means over any states that are degenerate with them. Those within 0.3 eV can differ, since a flatter band nearby can outweigh that state.", "The empty d shell of Ra is projected on for the shares, and not for the counts.", "The d shell of Ra is wide enough to take in part of the neighbours' states, so its weight in the filled states can be too high.", "These states are calculated without spin–orbit coupling, which would split Po 6p.", "The remaining notes are on the crystal's structure and ground state.", "Rough estimates, from structures that learned potentials relaxed, put some other structures of this formula higher, and DFT didn't calculate them.", "Nearly all the compounds of Po and Ra from which the hull is built are copies of like elements' compounds, so a missing competing phase is likelier than usual.", "In our tests on oxides of divalent Mn or Ni, the gap in r²SCAN with a U was mostly too narrow, by up to 1.8 eV.", "r²SCAN+U can choose the wrong magnetic order, or give one to a crystal that really has none."], "caution": "Some of these results are doubtful; see the notes after them.", "structure": {"cell": {"a": 6.004, "c": 29.628}, "sites": [["Ra", "6c", 0, 0, 0.125], ["Ra", "6c", 0, 0, 0.2847], ["Ni", "6c", 0, 0, 0.4067], ["Po", "3a", 0, 0, 0], ["Po", "3b", 0, 0, 0.5], ["O", "18h", 0.1534, 0.8466, 0.457], ["O", "18h", 0.1609, 0.8391, 0.0405]], "relaxed_in": "r²SCAN+U (U = 2.4 eV on Ni)", "starting_structure": "a guess, made by putting other elements into another crystal's structure, with its cell estimated from like compounds, by learned potentials and a fit to DFT's volumes"}, "values": {"filled_shells": {"Ni 3d": {"electrons_per_atom": 8.2, "centre_eV": -2.81, "lower_mark_eV": -5.0, "upper_mark_eV": -0.7}, "Po 6p": {"electrons_per_atom": 1.3, "centre_eV": -4.75, "lower_mark_eV": -6.0, "upper_mark_eV": -2.7}, "O 2p": {"electrons_per_atom": 5.2, "centre_eV": -1.94, "lower_mark_eV": -5.1, "upper_mark_eV": -0.5}}, "shares_within_0.3_eV_of_the_valence_band_top_percent": {"O 2p": 78, "Ni 3d": 18, "Ra 6d": 1, "the rest": 2}, "shares_within_0.3_eV_of_the_conduction_band_bottom_percent": {"O 2p": 56, "Ni 3d": 4, "the rest": 40}, "shares_of_the_highest_filled_state_percent": {"O 2p": 78, "Ni 3d": 18, "Ra 6d": 1, "the rest": 2}, "shares_of_the_lowest_empty_state_percent": {"O 2p": 52, "Ni 3d": 2, "the rest": 46}}, "ground_state": {"method": "r²SCAN+U", "program": "our DFT code", "energy_above_hull_meV_per_atom": 0, "magnetic_order": "antiferromagnetic"}, "notes_on_the_results": {"notes": ["The rest of the states lies in shells that aren't named, such as most elements' outer s, or in no orbital, as between the atoms. At the conduction-band bottom it is so large that the named shells are a poor description. Most metals' empty p shells aren't projected on, so their neighbours' counts and shares take in part of that weight."]}, "run_times": {"this_property": ["Our DFT code, r²SCAN+U single point with density of states, 2 runs (40 atoms, 75 k-points, 600-point k-mesh for the density of states, spin-polarised): 13 to 15 min each on 16 vCPUs (Intel Xeon).", "Of these, the runs added for the analysis of the shells (methods run: r²SCAN+U) used 3.9 vCPU-hours.", "Of these, the runs added for the analysis of the band edges (methods run: r²SCAN+U) used 3.5 vCPU-hours.", "A calculation may also rest on runs that weren't added for it."]}}